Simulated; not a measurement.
{"material": "amorphous Mg₁O₀.₈₆N₀.₁ on monolayer WS₂", "family": "amorphous insulators on monolayer channels", "design": {"channel": "WS2", "host": "Mg", "guest": null, "share": 0.2, "nitrogen": 0.1}, "what": "one periodic stack of amorphous Mg₁O₀.₈₆N₀.₁ and monolayer WS₂, with two interfaces", "formula": "Mg76W12H8N8O68S24", "method": "A stack is periodic, with one perfect trigonal prismatic sheet of 12 formula units between the two faces of a film of the insulator. The film was melted and quenched alone by the learned potential PET-MAD, with every mass set to 25 u, and four hydrogens on each face, which extra anions balance (two H₂O in an oxide). Restraints kept it within 21 Å, the anions apart, and each hydrogen on an anion near its face. That potential, with D3's dispersion, laid the sheet on the film and set the stack's height. Then r²SCAN+rVV10 relaxed its atoms for up to about eight steps at Γ, and r²SCAN at one other k-point lined up the sheet and the film's middle by the potentials at their atoms. The insulator's edges are medians over 6 cells of the glass alone, which PET-MAD quenched and r²SCAN relaxed. They are from PBE0 with 1/ε∞ of exact exchange, in one snapshot of PET-MAD's zero-point and 300 K vibrations. The sheet is cut from the 2H crystal, as r²SCAN+rVV10 relaxes that. Its edges are the free sheet's in HSE06, each moved as spin–orbit coupling moves r²SCAN's. The code is our DFT code, but for the crystal, the spin–orbit shifts and the glass's ε∞, which are VASP's.", "check_against_measurements": {"summary": "This method failed its check, against 20 barriers for holes by photoemission on MoS₂ and WS₂ of one or more layers. A change of insulator was 1.31 eV off (root mean square), where 0.5 was allowed and predicting no change gives 1.28. The values were 1.0 eV off, and the worst, one each of TiO₂ and ZnO, 2.5 eV. Three changes of channel on silica were 0.95 eV off, against 0.57. Six conduction edges by internal photoemission were from 0.4 eV too low to 1.4 eV too high. These figures are from before hydrogen was tethered to the anions in the melt. The channel's gap, which the barrier for electrons subtracts, is unchecked, as are the density, the permittivity and the bonds.", "properties": {}}, "caveats": ["The barriers rest on the dipoles of the film's faces, which the potential and the assumed amount of hydrogen set, and the standard errors leave that out. The potential feels no long-range field, and nothing keeps a film unpolarised. So a stack's barriers are for the film's middle, between faces whose own can differ by 2 eV. An insulator that is grown on a sheet may meet it quite differently, and its screening of the sheet's gap isn't included.", "A stack has a gap if r²SCAN gives it over 0.3 eV at its one k-point. The others are averaged in, and the mean is unsound if they are the majority.", "By our own rule, a cell is partly crystallised if its cations' strongest Bragg peak is over half a perfect crystal's. Glassy ones have 0.15 to 0.4 of it, and some lie between.", "The hybrid's gaps of these glasses can miss those of real films by about 2 eV either way. Silica's is 9.9 eV against a measured 8.9 (Afanas'ev and Stesmans, 2000).", "The quick quench leaves defects in some films, such as molecules of water, or silicon with under four anions."], "this_stack": {"electron_barrier_ev": 2.22, "hole_barrier_ev": -0.126, "r2scan_gap_at_one_k_point_ev": 0.611}, "mean_of_all_stacks": {"electron_barrier_ev": 2.098, "hole_barrier_ev": -0.003, "percent_with_a_gap": 56.25}, "partly_crystallised": false, "strongest_bragg_peak_of_the_cations": 0.205, "closest_pair_across_without_hydrogen": {"atoms": "S–Mg", "angstrom": 2.65}, "hydrogens_on_no_anion": 0, "oxygens_with_two_or_more_hydrogens": 0, "quench_ps": 15.3, "structure_from_learned_potential": {"lattice_angstrom": [[10.97, 0.0, 0.0], [-5.485, 9.5, 0.0], [0.0, 0.0, 25.296]], "sites_fractional": [["W", 0.185, 0.6712, 0.0582], ["S", 0.8486, 0.3362, 0.9976], ["S", 0.8529, 0.3381, 0.1217], ["W", 0.3518, 0.002, 0.0622], ["S", 0.0159, 0.672, 0.9983], ["S", 0.0193, 0.6688, 0.1221], ["W", 0.1845, 0.1698, 0.061], ["S", 0.855, 0.8398, 0.0], ["S", 0.851, 0.8374, 0.1231], ["W", 0.3513, 0.5028, 0.0577], ["S", 0.0178, 0.1674, 0.9982], ["S", 0.0188, 0.1732, 0.1224], ["W", 0.5187, 0.838, 0.0591], ["S", 0.184, 0.5029, 0.9958], ["S", 0.1825, 0.5024, 0.1169], ["W", 0.5172, 0.3371, 0.0614], ["S", 0.186, 0.0021, 0.0009], ["S", 0.1851, 0.004, 0.1239], ["W", 0.6865, 0.671, 0.0603], ["S", 0.3502, 0.3323, 0.998], ["S", 0.3504, 0.3395, 0.122], ["W", 0.8524, 0.005, 0.0611], ["S", 0.5224, 0.6723, 0.9967], ["S", 0.517, 0.6693, 0.1196], ["W", 0.6852, 0.171, 0.0608], ["S", 0.3533, 0.8401, 0.9974], ["S", 0.3503, 0.8319, 0.1221], ["W", 0.8509, 0.5032, 0.0603], ["S", 0.5165, 0.1697, 0.0007], ["S", 0.5196, 0.1711, 0.1235], ["W", 0.019, 0.837, 0.0621], ["S", 0.683, 0.5015, 0.9997], ["S", 0.6855, 0.5048, 0.1225], ["W", 0.0159, 0.335, 0.0583], ["S", 0.6875, 0.0058, 0.9989], ["S", 0.6836, 0.004, 0.1224], ["Mg", 0.6503, 0.923, 0.4257], ["Mg", 0.9428, 0.0683, 0.4804], ["O", 0.5223, 0.4521, 0.2998], ["O", 0.4978, 0.3116, 0.5935], ["Mg", 0.5039, 0.2016, 0.5314], ["O", 0.5037, 0.8038, 0.8606], ["Mg", 0.6479, 0.7378, 0.8822], ["Mg", 0.0166, 0.8376, 0.8983], ["Mg", 0.7366, 0.2112, 0.486], ["Mg", 0.0997, 0.3733, 0.4956], ["O", 0.0088, 0.3542, 0.7409], ["Mg", 0.9619, 0.0319, 0.8535], ["Mg", 0.3535, 0.4341, 0.2715], ["O", 0.2066, 0.2479, 0.2972], ["Mg", 0.3666, 0.9242, 0.2766], ["O", 0.2698, 0.7664, 0.332], ["Mg", 0.045, 0.5986, 0.8339], ["O", 0.5636, 0.8266, 0.7349], ["O", 0.1289, 0.6902, 0.7616], ["O", 0.9316, 0.0201, 0.3057], ["Mg", 0.8169, 0.4985, 0.4238], ["O", 0.037, 0.7763, 0.6608], ["Mg", 0.4065, 0.4591, 0.691], ["Mg", 0.0226, 0.817, 0.4317], ["Mg", 0.701, 0.5337, 0.5187], ["O", 0.2372, 0.3354, 0.53], ["O", 0.1377, 0.1954, 0.8057], ["Mg", 0.9395, 0.606, 0.7276], ["Mg", 0.2489, 0.9229, 0.6091], ["N", 0.8302, 0.4529, 0.6736], ["Mg", 0.6543, 0.1851, 0.3644], ["O", 0.9083, 0.0027, 0.7069], ["O", 0.3454, 0.5535, 0.335], ["O", 0.588, 0.8888, 0.6033], ["Mg", 0.6978, 0.3907, 0.6116], ["N", 0.3333, 0.5152, 0.7599], ["Mg", 0.464, 0.7805, 0.3386], ["O", 0.6595, 0.2138, 0.7783], ["Mg", 0.9621, 0.8899, 0.7508], ["O", 0.0562, 0.9732, 0.4965], ["Mg", 0.6337, 0.736, 0.5904], ["Mg", 0.9406, 0.799, 0.5428], ["Mg", 0.4967, 0.5389, 0.3695], ["O", 0.1077, 0.0423, 0.902], ["O", 0.2515, 0.6734, 0.6605], ["Mg", 0.7996, 0.6662, 0.6519], ["O", 0.9122, 0.216, 0.5104], ["N", 0.0719, 0.221, 0.4225], ["Mg", 0.6835, 0.9981, 0.8625], ["O", 0.3838, 0.9807, 0.8023], ["Mg", 0.3717, 0.873, 0.8712], ["Mg", 0.6741, 0.3766, 0.737], ["Mg", 0.5728, 0.0676, 0.618], ["Mg", 0.9805, 0.0351, 0.3814], ["O", 0.3469, 0.6777, 0.5295], ["N", 0.2841, 0.5396, 0.2289], ["O", 0.8354, 0.0939, 0.8043], ["O", 0.802, 0.6668, 0.8948], ["O", 0.8204, 0.1813, 0.2582], ["O", 0.9677, 0.8489, 0.8225], ["O", 0.8489, 0.8614, 0.6043], ["O", 0.8129, 0.5898, 0.5822], ["O", 0.1169, 0.9602, 0.3711], ["Mg", 0.1932, 0.5673, 0.2945], ["O", 0.4121, 0.2592, 0.8356], ["Mg", 0.637, 0.6929, 0.7305], ["O", 0.4011, 0.0035, 0.5565], ["Mg", 0.7215, 0.713, 0.4326], ["Mg", 0.1315, 0.0453, 0.3002], ["Mg", 0.8054, 0.0156, 0.6346], ["O", 0.6651, 0.5324, 0.3951], ["Mg", 0.4172, 0.5838, 0.4759], ["O", 0.7001, 0.2329, 0.5729], ["O", 0.7162, 0.3548, 0.3133], ["Mg", 0.1635, 0.6647, 0.5083], ["O", 0.6298, 0.9917, 0.359], ["Mg", 0.1778, 0.3974, 0.8164], ["Mg", 0.3082, 0.0213, 0.4055], ["N", 0.3985, 0.9858, 0.6693], ["O", 0.1596, 0.7819, 0.8727], ["Mg", 0.5082, 0.3213, 0.4261], ["O", 0.0444, 0.3817, 0.3267], ["Mg", 0.0126, 0.2169, 0.2818], ["Mg", 0.0441, 0.744, 0.3149], ["O", 0.1276, 0.5235, 0.4471], ["Mg", 0.7339, 0.0033, 0.7404], ["Mg", 0.172, 0.6807, 0.3997], ["Mg", 0.2924, 0.1706, 0.7691], ["O", 0.3777, 0.4048, 0.425], ["Mg", 0.8755, 0.2937, 0.6816], ["Mg", 0.5073, 0.0625, 0.7363], ["N", 0.5383, 0.881, 0.2599], ["Mg", 0.7377, 0.9904, 0.2965], ["Mg", 0.5184, 0.1677, 0.8333], ["O", 0.7074, 0.0995, 0.6812], ["O", 0.8267, 0.9169, 0.429], ["Mg", 0.173, 0.8808, 0.8058], ["Mg", 0.3866, 0.187, 0.6558], ["O", 0.1679, 0.906, 0.2631], ["O", 0.116, 0.7851, 0.5564], ["Mg", 0.0028, 0.6172, 0.6086], ["Mg", 0.9041, 0.3018, 0.5742], ["Mg", 0.2522, 0.2193, 0.879], ["O", 0.3569, 0.1476, 0.4711], ["Mg", 0.2128, 0.8374, 0.7056], ["Mg", 0.457, 0.703, 0.7949], ["O", 0.0192, 0.5777, 0.2658], ["Mg", 0.1493, 0.2422, 0.6012], ["O", 0.2953, 0.4286, 0.6282], ["Mg", 0.024, 0.9531, 0.652], ["N", 0.4609, 0.3172, 0.7228], ["O", 0.5607, 0.5941, 0.5299], ["O", 0.8539, 0.6787, 0.4755], ["Mg", 0.6249, 0.0876, 0.2293], ["Mg", 0.7996, 0.6522, 0.8147], ["Mg", 0.2331, 0.9649, 0.509], ["O", 0.1963, 0.0905, 0.6203], ["O", 0.4744, 0.115, 0.2517], ["Mg", 0.2483, 0.5648, 0.5972], ["O", 0.6084, 0.0095, 0.4815], ["Mg", 0.4803, 0.8838, 0.5331], ["O", 0.0603, 0.4974, 0.5636], ["O", 0.8585, 0.7219, 0.2966], ["O", 0.5939, 0.6253, 0.6573], ["O", 0.5391, 0.7137, 0.415], ["O", 0.8176, 0.6998, 0.7313], ["O", 0.5597, 0.072, 0.8902], ["Mg", 0.451, 0.4415, 0.8044], ["Mg", 0.4557, 0.819, 0.6687], ["O", 0.3214, 0.4268, 0.874], ["O", 0.7905, 0.9269, 0.8942], ["N", 0.0268, 0.4158, 0.8541], ["Mg", 0.5105, 0.266, 0.2984], ["O", 0.4685, 0.1748, 0.3698], ["Mg", 0.4188, 0.4273, 0.5717], ["Mg", 0.8631, 0.3146, 0.8022], ["O", 0.1641, 0.9794, 0.74], ["O", 0.6117, 0.6386, 0.8103], ["Mg", 0.7207, 0.5347, 0.3192], ["Mg", 0.4502, 0.7224, 0.2121], ["O", 0.8438, 0.5048, 0.795], ["O", 0.6467, 0.3561, 0.4844], ["O", 0.7995, 0.3058, 0.4157], ["O", 0.2161, 0.8359, 0.4499], ["O", 0.9827, 0.6451, 0.3834], ["Mg", 0.884, 0.3749, 0.2859], ["Mg", 0.2357, 0.2301, 0.4664], ["Mg", 0.0053, 0.1774, 0.7522], ["Mg", 0.986, 0.3462, 0.4017], ["O", 0.9634, 0.214, 0.6265], ["Mg", 0.1833, 0.5462, 0.7238], ["Mg", 0.2187, 0.3533, 0.3681], ["H", 0.1475, 0.9006, 0.2259], ["H", 0.8573, 0.8084, 0.2916], ["H", 0.2249, 0.4897, 0.1971], ["H", 0.023, 0.6061, 0.2297], ["H", 0.0248, 0.4011, 0.8938], ["H", 0.7725, 0.5855, 0.9169], ["H", 0.3126, 0.4855, 0.9001], ["H", 0.5762, 0.1102, 0.9254]]}, "structure_after_r2scan": {"lattice_angstrom": [[10.97, 0.0, 0.0], [-5.485, 9.5, 0.0], [0.0, 0.0, 25.296]], "sites_fractional": [["W", 0.2114, 0.6907, 0.0574], ["S", 0.8746, 0.3559, 0.9972], ["S", 0.8812, 0.3571, 0.122], ["W", 0.3786, 0.0231, 0.062], ["S", 0.0413, 0.6899, 0.9975], ["S", 0.0474, 0.69, 0.1217], ["W", 0.2114, 0.1895, 0.0603], ["S", 0.8803, 0.8584, 0.998], ["S", 0.8795, 0.8585, 0.1229], ["W", 0.3773, 0.5224, 0.0578], ["S", 0.0455, 0.1872, 0.9966], ["S", 0.0447, 0.1919, 0.1215], ["W", 0.5457, 0.8578, 0.0588], ["S", 0.211, 0.523, 0.9948], ["S", 0.2088, 0.5227, 0.1168], ["W", 0.544, 0.3567, 0.0624], ["S", 0.2142, 0.0239, 0.9991], ["S", 0.2117, 0.0242, 0.1236], ["W", 0.7143, 0.6916, 0.0604], ["S", 0.3793, 0.3537, 0.9981], ["S", 0.3758, 0.359, 0.1227], ["W", 0.879, 0.0236, 0.0597], ["S", 0.5486, 0.6912, 0.9968], ["S", 0.5431, 0.6888, 0.1204], ["W", 0.7121, 0.1901, 0.0609], ["S", 0.3796, 0.8604, 0.997], ["S", 0.3768, 0.8522, 0.1218], ["W", 0.878, 0.5228, 0.0606], ["S", 0.5439, 0.1915, 0.0006], ["S", 0.5463, 0.1898, 0.1242], ["W", 0.0458, 0.8582, 0.0608], ["S", 0.7089, 0.5202, 0.0003], ["S", 0.7134, 0.525, 0.1235], ["W", 0.0432, 0.355, 0.0574], ["S", 0.7135, 0.0254, 0.9977], ["S", 0.7109, 0.0219, 0.1222], ["Mg", 0.6474, 0.9206, 0.4245], ["Mg", 0.9385, 0.0651, 0.4798], ["O", 0.5186, 0.4499, 0.2978], ["O", 0.4916, 0.3086, 0.5938], ["Mg", 0.4962, 0.1988, 0.5313], ["O", 0.4975, 0.7955, 0.8631], ["Mg", 0.643, 0.7326, 0.8825], ["Mg", 0.0125, 0.8342, 0.8973], ["Mg", 0.7297, 0.2073, 0.486], ["Mg", 0.0937, 0.3728, 0.4975], ["O", 0.001, 0.3482, 0.7425], ["Mg", 0.9523, 0.0257, 0.854], ["Mg", 0.3479, 0.4305, 0.2715], ["O", 0.2014, 0.2444, 0.2959], ["Mg", 0.3589, 0.9212, 0.2758], ["O", 0.2654, 0.764, 0.3318], ["Mg", 0.0387, 0.5923, 0.8353], ["O", 0.5561, 0.8221, 0.736], ["O", 0.1234, 0.6853, 0.7626], ["O", 0.9259, 0.0142, 0.3046], ["Mg", 0.8106, 0.4946, 0.4243], ["O", 0.0256, 0.7697, 0.6623], ["Mg", 0.3989, 0.456, 0.6916], ["Mg", 0.0142, 0.8119, 0.432], ["Mg", 0.694, 0.5285, 0.5194], ["O", 0.2312, 0.3315, 0.5299], ["O", 0.1296, 0.188, 0.8078], ["Mg", 0.9322, 0.5991, 0.7285], ["Mg", 0.2469, 0.9238, 0.6086], ["N", 0.8187, 0.446, 0.6752], ["Mg", 0.6478, 0.1808, 0.3648], ["O", 0.9046, 0.9973, 0.7069], ["O", 0.3421, 0.5515, 0.3336], ["O", 0.582, 0.8851, 0.603], ["Mg", 0.6923, 0.386, 0.6115], ["N", 0.3255, 0.51, 0.7614], ["Mg", 0.4581, 0.7767, 0.3404], ["O", 0.6543, 0.211, 0.7788], ["Mg", 0.961, 0.8845, 0.75], ["O", 0.0484, 0.9665, 0.4959], ["Mg", 0.6276, 0.7317, 0.5906], ["Mg", 0.9334, 0.7938, 0.5425], ["Mg", 0.4927, 0.5356, 0.3685], ["O", 0.0966, 0.0383, 0.9069], ["O", 0.2438, 0.6692, 0.6612], ["Mg", 0.7923, 0.6583, 0.6532], ["O", 0.9062, 0.2126, 0.5099], ["N", 0.0657, 0.2145, 0.421], ["Mg", 0.6761, 0.9915, 0.8619], ["O", 0.3834, 0.9718, 0.8035], ["Mg", 0.3688, 0.869, 0.8716], ["Mg", 0.6629, 0.3701, 0.7368], ["Mg", 0.5662, 0.0637, 0.618], ["Mg", 0.9749, 0.0286, 0.3807], ["O", 0.3411, 0.6747, 0.5295], ["N", 0.2814, 0.5374, 0.227], ["O", 0.8279, 0.083, 0.805], ["O", 0.798, 0.6654, 0.8958], ["O", 0.8192, 0.1811, 0.2574], ["O", 0.9637, 0.849, 0.8233], ["O", 0.8414, 0.8579, 0.6033], ["O", 0.8071, 0.5855, 0.5825], ["O", 0.1097, 0.951, 0.3689], ["Mg", 0.1898, 0.5661, 0.2944], ["O", 0.403, 0.2497, 0.8371], ["Mg", 0.6302, 0.6878, 0.7313], ["O", 0.3965, 0.001, 0.5556], ["Mg", 0.713, 0.7067, 0.4335], ["Mg", 0.1262, 0.041, 0.2987], ["Mg", 0.798, 0.0116, 0.6333], ["O", 0.6602, 0.5286, 0.3937], ["Mg", 0.41, 0.5809, 0.475], ["O", 0.6941, 0.2287, 0.5729], ["O", 0.7078, 0.3461, 0.3111], ["Mg", 0.1586, 0.6631, 0.5083], ["O", 0.6246, 0.9877, 0.3573], ["Mg", 0.1707, 0.3924, 0.8175], ["Mg", 0.3007, 0.0158, 0.4048], ["N", 0.3933, 0.9822, 0.6694], ["O", 0.1557, 0.7785, 0.8743], ["Mg", 0.5011, 0.3166, 0.4259], ["O", 0.0416, 0.3802, 0.3271], ["Mg", 0.0073, 0.2133, 0.2838], ["Mg", 0.038, 0.7431, 0.3154], ["O", 0.1233, 0.5198, 0.4468], ["Mg", 0.7316, 0.9946, 0.74], ["Mg", 0.1636, 0.6761, 0.3996], ["Mg", 0.2855, 0.1639, 0.7693], ["O", 0.373, 0.4026, 0.4242], ["Mg", 0.8667, 0.2883, 0.6827], ["Mg", 0.5081, 0.0522, 0.7362], ["N", 0.5344, 0.8839, 0.258], ["Mg", 0.7336, 0.9867, 0.2952], ["Mg", 0.5122, 0.1614, 0.8332], ["O", 0.7004, 0.0923, 0.6825], ["O", 0.8211, 0.9103, 0.4283], ["Mg", 0.1725, 0.8725, 0.805], ["Mg", 0.3813, 0.184, 0.6573], ["O", 0.1619, 0.9005, 0.2619], ["O", 0.1106, 0.7825, 0.5571], ["Mg", 0.9978, 0.615, 0.6085], ["Mg", 0.8975, 0.2969, 0.5743], ["Mg", 0.2412, 0.2117, 0.8782], ["O", 0.3494, 0.1434, 0.47], ["Mg", 0.2058, 0.8309, 0.7044], ["Mg", 0.4497, 0.6974, 0.7963], ["O", 0.0155, 0.5742, 0.2657], ["Mg", 0.1427, 0.2384, 0.6018], ["O", 0.2885, 0.4252, 0.6285], ["Mg", 0.0146, 0.9469, 0.6499], ["N", 0.4513, 0.3144, 0.7245], ["O", 0.5548, 0.591, 0.5294], ["O", 0.846, 0.6722, 0.4755], ["Mg", 0.6217, 0.0941, 0.2328], ["Mg", 0.795, 0.65, 0.8143], ["Mg", 0.2262, 0.9613, 0.5085], ["O", 0.1906, 0.0866, 0.6208], ["O", 0.4626, 0.1122, 0.2494], ["Mg", 0.2424, 0.5623, 0.5975], ["O", 0.6021, 0.0055, 0.4798], ["Mg", 0.4759, 0.8815, 0.5325], ["O", 0.0545, 0.4931, 0.5633], ["O", 0.8527, 0.7143, 0.2914], ["O", 0.5876, 0.6228, 0.658], ["O", 0.5331, 0.7106, 0.4136], ["O", 0.8106, 0.6944, 0.7331], ["O", 0.5556, 0.0675, 0.891], ["Mg", 0.4441, 0.4337, 0.8034], ["Mg", 0.4491, 0.8144, 0.6685], ["O", 0.312, 0.4179, 0.8765], ["O", 0.7824, 0.9229, 0.8977], ["N", 0.0181, 0.4079, 0.8565], ["Mg", 0.5024, 0.2622, 0.2978], ["O", 0.4614, 0.1696, 0.3689], ["Mg", 0.412, 0.4239, 0.5718], ["Mg", 0.856, 0.3119, 0.8031], ["O", 0.1626, 0.9734, 0.7416], ["O", 0.6049, 0.6335, 0.8116], ["Mg", 0.717, 0.5298, 0.3181], ["Mg", 0.4509, 0.7189, 0.2137], ["O", 0.8419, 0.5032, 0.7978], ["O", 0.6399, 0.3521, 0.484], ["O", 0.794, 0.3021, 0.4151], ["O", 0.2082, 0.8307, 0.4498], ["O", 0.9745, 0.6401, 0.3826], ["Mg", 0.8814, 0.3739, 0.2869], ["Mg", 0.2302, 0.2286, 0.4657], ["Mg", 0.0007, 0.1723, 0.7525], ["Mg", 0.9805, 0.3406, 0.4026], ["O", 0.9567, 0.2098, 0.627], ["Mg", 0.1773, 0.5417, 0.7247], ["Mg", 0.2133, 0.3513, 0.3684], ["H", 0.1376, 0.8901, 0.225], ["H", 0.8498, 0.8008, 0.2905], ["H", 0.2096, 0.4811, 0.1991], ["H", 0.0159, 0.6049, 0.23], ["H", 0.0202, 0.392, 0.896], ["H", 0.7678, 0.5759, 0.9124], ["H", 0.3043, 0.4817, 0.9005], ["H", 0.5796, 0.1119, 0.9251]]}, "definitions": "The barrier for holes is the channel's valence edge less the insulator's, and that for electrons is the insulator's conduction edge less the channel's. By our own rule, the glass's valence edge passes over one filled level for every 20 anions, which in oxides usually puts it 0.2 to 0.7 eV under the highest, and with nitrogen can put it further. Its conduction edge passes over up to as many empty levels that are spread over fewer than ten atoms.", "run_times": ["r²SCAN and HSE06 on the channel in our DFT code, 2 runs (3 to 12 atoms): 22 to 28 s each on 16 vCPUs (AMD EPYC, Intel Xeon).", "melt, quench and vibrations of the glass with PET-MAD, 6 runs (133 atoms): 2,557 to 3,021 s each on 4 vCPUs (AMD EPYC).", "r²SCAN relaxation of the glass in our DFT code, 6 runs (133 atoms): 213 to 528 s each on 16 vCPUs (AMD EPYC).", "levels of the glass in our DFT code, once with HSE06 and twice with dielectric-dependent PBE0, 6 runs (133 atoms): 305 to 602 s each on 16 vCPUs (AMD EPYC).", "melt and quench of the film with PET-MAD, 16 runs (160 atoms): 2,472 to 3,070 s each on 4 vCPUs (AMD EPYC).", "relaxation of the sheet on the film with PET-MAD and D3, 16 runs (196 atoms): 416 to 879 s each on 4 vCPUs (AMD EPYC).", "r²SCAN+rVV10 relaxation of the stack in our DFT code, 16 runs (196 atoms): 78 to 167 s each on 16 vCPUs (AMD EPYC, Intel Xeon)."]}